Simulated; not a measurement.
{"formula": "AgCu2AsS4", "space_group": "I-42m", "property": "orbital make-up of the electronic states", "method": {"name": "r²SCAN, with Löwdin's projections of the states", "program": "our DFT code", "known_error": "In our tests on 61 crystals, our DFT code and VASP agreed within 0.05 eV on a centre and 1 point on a share nine times in ten, but another choice of orbitals often changes a share by 10 to 60% of itself, and typically moves a centre by 0.1 eV, or by 0.3 for an early metal's d and 0.7 for a metal's p."}, "notes": ["Our DFT code projects the states on free atoms' orbitals, made orthogonal by Löwdin's method, and our own script averages over energy, so counts and shares are approximate.", "A shell's centre is the mean energy of the middle 80% of its filled states, over all its element's atoms, and its marks are the means around their 10% and 90% points. Its count includes its share of the bonds, so a formally empty shell has one too.", "Energies are from the valence-band top, and states are counted down to −12 eV, or −17 for As 4s, As 4p and S 3p. A shell may have gaps between its marks, so its centre is a mean and needn't be a level. Weight in a distant band can pull a mark far out, and the centre too.", "The shares of the highest filled and the lowest empty state are means over any states that are degenerate with them. Those within 0.3 eV can differ, since a flatter band nearby can outweigh that state.", "The rest of the states lies in shells that aren't named, such as most elements' outer s, or in no orbital, as between the atoms. At the lowest empty state it is so large that the named shells are a poor description. Most metals' empty p shells aren't projected on, so their neighbours' counts and shares take in part of that weight.", "The remaining notes are on the crystal's structure and ground state.", "r²SCAN puts Cu's and Ag's filled d levels too high, so such a compound's gap is typically 0.6 to 1.1 eV too narrow, and can close."], "values": {"filled_shells": {"Ag 4d": {"electrons_per_atom": 9.8, "centre_eV": -3.76, "lower_mark_eV": -5.0, "upper_mark_eV": -2.1}, "Cu 3d": {"electrons_per_atom": 9.7, "centre_eV": -2.12, "lower_mark_eV": -4.1, "upper_mark_eV": -0.9}, "As 4s": {"electrons_per_atom": 1.5, "centre_eV": -13.47, "lower_mark_eV": -16.4, "upper_mark_eV": -7.1}, "As 4p": {"electrons_per_atom": 2.7, "centre_eV": null, "lower_mark_eV": null, "upper_mark_eV": -2.6}, "S 3p": {"electrons_per_atom": 4.7, "centre_eV": -4.18, "lower_mark_eV": -6.8, "upper_mark_eV": -0.9}}, "shares_within_0.3_eV_of_the_valence_band_top_percent": {"S 3p": 49, "Cu 3d": 40, "Ag 4d": 6, "As 4p": 1, "the rest": 3}, "shares_within_0.3_eV_of_the_conduction_band_bottom_percent": {"S 3p": 59, "As 4s": 22, "Cu 3d": 7, "Ag 4d": 2, "the rest": 11}, "shares_of_the_highest_filled_state_percent": {"S 3p": 52, "Cu 3d": 38, "Ag 4d": 6, "the rest": 4}, "shares_of_the_lowest_empty_state_percent": {"S 3p": 36, "As 4s": 17, "Cu 3d": 3, "Ag 4d": 2, "the rest": 42}}, "structure": {"cell": {"a": 5.53, "c": 10.172}, "sites": [["Ag", "2a", 0, 0, 0], ["Cu", "4d", 0, 0.5, 0.25], ["As", "2b", 0, 0, 0.5], ["S", "8i", 0.2265, 0.2265, 0.3661]], "relaxed_in": "r²SCAN", "starting_structure": "a calculated one from the Alexandria database"}, "ground_state": {"method": "r²SCAN", "program": "our DFT code", "energy_above_hull_meV_per_atom": 21, "magnetic_order": "none"}, "notes_on_the_results": {"notes": ["Part of As 4p lies far down, among the s bands, which pull its lower mark down to −14.2 eV, and can pull its centre too, which comes out at −7.44 eV, so neither is given as a value."]}, "run_times": {"this_property": ["Our DFT code, r²SCAN single point with density of states (8 atoms, 6×6×6 k-mesh, 12×12×12 k-mesh for the density of states): 14 s on 16 vCPUs (AMD EPYC)."]}}